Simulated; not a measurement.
{"material": "amorphous Si₆₀Al₄₀ oxynitride with 16% N", "family": "silicate glasses and oxynitrides", "design": {"base": "Al", "second": "Si", "second_percent": 60, "third": null, "third_percent": 0, "fourth": null, "fourth_percent": 0, "nitrogen": 16}, "nominal_atomic_percent": {"Al": 15.0, "N": 10.0, "O": 52.5, "Si": 22.5}, "method": "One cell of this glass, which learned potentials quenched from the melt and DFT then relaxed. One cell's values scatter about the glass's. Springs kept the hot anions from pairing. So fast a quench leaves more disorder than a real glass has, and the composition may really crystallise or unmix. VASP then calculated the cells in r²SCAN+rVV10 at one k-point, without spin. A cell counts as relaxed if no force is over 0.15 eV/Å. A learned potential proposes how the ions follow a strain or a field, and directions in which it slides are pinned. That can leave one cell's modulus a fifth too high. The moduli are Voigt's averages, an upper bound. Neighbours are counted within 1.32 times the cation's usual distance to its three nearest anions, and their means are over the cations. The mean bond length averages each kind of bond's median. The formation energy is from the elements' crystals and molecules, whose runs had their own cutoff and k-meshes, with no correction. The electrons' responses are plain r²SCAN's. The spectrum is of independent electrons on a finer mesh, with the empty bands raised by HSE06's shift. Tauc's line is fitted where α is 30,000 to 200,000 per cm, and no gap is given where it ends well below the cells' lowest transitions. The index is at 633 nm, from ε∞ in a finite field, with that spectrum's dispersion.", "check_against_measurements": {"summary": "Against measurements on dense films and bulk glasses of oxides and oxynitrides, this method's mean error, and its root-mean-square error in a change, were: density 1% low and 5% (45 cases); Young's modulus 18% low and 21% (29 cases); index 1% high and 3% (34 cases); dielectric constant κ 3% low and 37% (76 cases); Tauc gap 13% low and 23% (31 cases, and 1 with no value). Over amorphous materials of all sorts, they were 1% high and 2% for 50 bond lengths, and 1% high and 13% for 53 coordination numbers. No formation energy or thermal conductivity was compared.", "properties": {"density": {"bar": "met", "least_change_taken_as_resolved": "12%"}, "Young's modulus": {"bar": "missed, with an error in a change of 21% (23% among films), against a bar of 11% and 64% for predicting no change", "least_change_taken_as_resolved": "26%"}, "refractive index": {"bar": "missed, with an error in a change of 4.1% among films, against a bar of 3.5% and 19% for predicting no change", "least_change_taken_as_resolved": "7%"}, "dielectric constant κ": {"bar": "missed, with an error in a change of 37% (45% among films), against a bar of 15% and 90% for predicting no change", "least_change_taken_as_resolved": "57%"}, "Tauc gap": {"bar": "missed, with an error in a change of 23%, against a bar of 9% and 39% for predicting no change", "least_change_taken_as_resolved": "26%"}, "mean bond length": {"bar": "missed, with an error in a change of 2.7% among films, against a bar of 2% and 22% for predicting no change", "least_change_taken_as_resolved": "4%"}, "mean coordination number": {"bar": "missed, with an error in a change of 13% (15% among films), against a bar of 10% and 69% for predicting no change", "least_change_taken_as_resolved": "17%"}}}, "atoms_in_the_cell": {"Al": 16, "N": 10, "O": 55, "Si": 23}, "density_g_per_cm3": 2.623, "youngs_modulus_gpa": 112.242, "mean_coordination": 4.179, "mean_bond_length_angstrom": 1.717, "formation_energy_ev_per_atom": -2.69, "static_dielectric_constant": 5.902, "refractive_index": 1.62, "tauc_gap_ev": 5.653, "bulk_modulus_gpa": 73.717, "shear_modulus_gpa": 45.032, "electronic_dielectric_constant": 2.583, "hse06_gap_between_levels_at_gamma_ev": 4.581, "failures": [], "structure_from_the_learned_potential": {"cubic_cell_side_angstrom": 11.009, "positions_angstrom": {"Al": [[10.499, 4.428, 9.16], [4.077, 0.995, 1.886], [8.992, 4.642, 3.102], [8.274, 0.497, 3.534], [1.547, 7.582, 4.848], [0.157, 2.295, 3.243], [3.911, 2.805, 10.697], [10.819, 3.631, 0.789], [3.495, 2.86, 3.899], [4.524, 3.955, 6.04], [7.773, 7.575, 7.159], [4.295, 9.213, 8.615], [7.722, 3.593, 0.276], [6.664, 2.504, 2.788], [3.264, 10.012, 4.638], [1.668, 1.991, 5.745]], "N": [[8.456, 7.411, 5.387], [4.99, 8.896, 1.794], [9.247, 8.184, 8.168], [10.999, 7.133, 3.924], [2.882, 1.836, 0.89], [9.517, 4.948, 4.937], [1.195, 0.614, 9.954], [0.359, 9.992, 7.597], [7.62, 3.858, 2.164], [0.501, 8.684, 9.994]], "O": [[3.324, 2.704, 5.681], [5.13, 6.166, 1.143], [5.004, 6.884, 3.561], [2.19, 0.197, 5.645], [0.03, 7.445, 6.297], [4.314, 5.184, 7.141], [4.881, 2.147, 2.985], [10.689, 6.142, 9.403], [6.88, 0.711, 6.392], [9.3, 6.277, 2.025], [0.922, 10.743, 1.559], [9.592, 9.728, 5.808], [0.286, 2.014, 1.275], [7.773, 9.933, 3.949], [2.613, 9.972, 8.354], [10.393, 4.239, 7.428], [8.656, 2.689, 6.42], [10.374, 3.724, 2.583], [4.267, 4.442, 4.201], [2.311, 8.878, 5.875], [7.78, 1.862, 10.746], [1.084, 4.743, 0.792], [0.589, 7.398, 1.318], [3.656, 4.512, 0.144], [9.416, 0.006, 0.719], [7.18, 7.492, 1.795], [5.75, 3.528, 10.904], [5.106, 5.838, 9.529], [10.996, 2.644, 5.183], [1.885, 2.186, 3.72], [0.709, 3.242, 9.646], [8.998, 7.579, 10.813], [1.312, 1.8, 7.446], [6.607, 6.479, 7.606], [9.468, 3.987, 10.684], [7.357, 0.923, 2.082], [4.249, 7.7, 7.838], [4.876, 10.26, 5.205], [2.671, 8.586, 3.511], [2.873, 5.734, 2.365], [10.042, 0.648, 3.198], [2.679, 6.294, 4.923], [7.031, 9.166, 6.375], [9.97, 9.068, 2.368], [7.297, 5.475, 0.004], [7.523, 1.911, 4.276], [6.074, 3.237, 5.999], [4.883, 9.066, 10.193], [2.487, 6.745, 10.833], [2.543, 9.105, 0.792], [7.141, 10.108, 0.154], [3.22, 2.419, 9.168], [5.196, 10.428, 7.828], [3.407, 10.733, 2.91], [5.046, 0.326, 0.659]], "Si": [[9.909, 3.666, 6.018], [1.43, 1.035, 0.617], [5.371, 5.158, 10.921], [10.466, 7.501, 2.417], [5.549, 9.831, 0.392], [9.936, 6.606, 5.157], [3.686, 5.92, 3.755], [5.6, 7.353, 2.115], [10.076, 7.603, 9.56], [10.374, 10.574, 1.921], [7.873, 0.505, 0.537], [1.532, 7.991, 0.171], [2.481, 5.435, 0.806], [1.644, 2.085, 8.979], [3.362, 9.226, 2.172], [8.237, 9.062, 5.18], [5.045, 6.319, 7.992], [5.901, 10.432, 6.43], [8.132, 6.648, 0.794], [1.03, 10.108, 9.192], [10.291, 8.827, 6.996], [7.237, 2.191, 5.893], [1.858, 10.105, 6.839]]}}, "structure_relaxed_by_dft": {"cubic_cell_side_angstrom": 10.992, "positions_angstrom": {"Al": [[10.499, 4.426, 9.15], [4.079, 0.992, 1.878], [8.968, 4.629, 3.103], [8.265, 0.489, 3.531], [1.539, 7.562, 4.861], [0.155, 2.285, 3.236], [3.916, 2.812, 10.668], [10.802, 3.628, 0.793], [3.488, 2.851, 3.886], [4.511, 3.942, 6.032], [7.747, 7.563, 7.147], [4.281, 9.2, 8.6], [7.711, 3.594, 0.27], [6.659, 2.505, 2.788], [3.25, 9.997, 4.622], [1.659, 1.982, 5.727]], "N": [[8.442, 7.4, 5.382], [4.99, 8.882, 1.798], [9.216, 8.181, 8.157], [0.002, 7.104, 3.919], [2.887, 1.841, 0.881], [9.496, 4.936, 4.932], [1.195, 0.618, 9.938], [0.349, 9.983, 7.585], [7.598, 3.868, 2.158], [0.491, 8.675, 9.975]], "O": [[3.308, 2.703, 5.67], [5.13, 6.157, 1.156], [5.011, 6.872, 3.578], [2.175, 0.198, 5.617], [0.023, 7.436, 6.288], [4.294, 5.161, 7.146], [4.882, 2.143, 2.98], [10.669, 6.138, 9.399], [6.88, 0.699, 6.379], [9.292, 6.257, 2.023], [0.935, 10.728, 1.563], [9.571, 9.72, 5.784], [0.289, 2.014, 1.276], [7.734, 9.915, 3.937], [2.604, 9.954, 8.345], [10.391, 4.239, 7.421], [8.649, 2.676, 6.427], [10.349, 3.711, 2.582], [4.263, 4.431, 4.194], [2.297, 8.87, 5.866], [7.777, 1.868, 10.725], [1.086, 4.734, 0.804], [0.593, 7.38, 1.309], [3.658, 4.51, 0.159], [9.413, 10.992, 0.713], [7.181, 7.481, 1.814], [5.74, 3.523, 10.869], [5.079, 5.865, 9.527], [10.977, 2.636, 5.175], [1.88, 2.174, 3.706], [0.713, 3.233, 9.637], [8.984, 7.573, 10.808], [1.308, 1.773, 7.429], [6.602, 6.439, 7.591], [9.458, 3.992, 10.671], [7.358, 0.928, 2.075], [4.261, 7.701, 7.792], [4.86, 10.248, 5.202], [2.66, 8.57, 3.501], [2.868, 5.76, 2.366], [10.032, 0.641, 3.199], [2.68, 6.282, 4.934], [7.006, 9.145, 6.375], [9.96, 9.046, 2.368], [7.279, 5.475, 10.991], [7.523, 1.909, 4.272], [6.061, 3.226, 5.989], [4.889, 9.033, 10.169], [2.483, 6.735, 10.802], [2.544, 9.096, 0.776], [7.14, 10.086, 0.144], [3.223, 2.427, 9.138], [5.17, 10.434, 7.829], [3.405, 10.72, 2.901], [5.043, 0.315, 0.655]], "Si": [[9.896, 3.66, 6.016], [1.435, 1.039, 0.617], [5.367, 5.161, 10.906], [10.46, 7.479, 2.416], [5.548, 9.804, 0.388], [9.919, 6.592, 5.147], [3.686, 5.916, 3.76], [5.599, 7.345, 2.128], [10.05, 7.6, 9.543], [10.37, 10.549, 1.918], [7.869, 0.504, 0.528], [1.527, 7.982, 0.16], [2.479, 5.438, 0.809], [1.646, 2.081, 8.958], [3.357, 9.21, 2.163], [8.209, 9.047, 5.168], [5.035, 6.307, 7.978], [5.884, 10.415, 6.431], [8.126, 6.638, 0.803], [1.018, 10.101, 9.177], [10.263, 8.819, 6.984], [7.232, 2.183, 5.89], [1.845, 10.101, 6.826]]}}, "run_times": ["melt and quench on the learned potential PET-MAD-S 1.6 (with VASP's single points, to correct its pressure), 6 runs (96 to 104 atoms): 4,026 to 6,298 s each on 4 vCPUs (AMD EPYC, Intel Xeon).", "r²SCAN+rVV10 relaxation in VASP, 6 runs (96 to 104 atoms): 222 to 631 s each on 16 vCPUs (AMD EPYC, Intel Xeon).", "r²SCAN response to a field in VASP, 4 runs (96 to 104 atoms): 626 to 1,413 s each on 16 vCPUs (AMD EPYC, Intel Xeon).", "r²SCAN+rVV10 force constants in VASP, 4 runs (96 to 104 atoms): 410 to 995 s each on 16 vCPUs (AMD EPYC).", "r²SCAN+rVV10 elastic constants in VASP, 6 runs (96 to 104 atoms): 645 to 1,314 s each on 16 vCPUs (AMD EPYC).", "HSE06 levels in VASP, 4 runs (96 to 104 atoms): 70 to 163 s each on 16 vCPUs (AMD EPYC, Intel Xeon).", "r²SCAN optical spectrum in VASP, 4 runs (96 to 104 atoms): 363 to 518 s each on 16 vCPUs (AMD EPYC)."]}